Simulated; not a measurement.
{"subject": "Segregation of Al in place of Si to the coincidence interface of C54 TiSi2(001) with N-terminated wurtzite AlN(000-1)", "series": ["Guests in place of Si at the coincidence interface of C54 TiSi2(001) with N-terminated wurtzite AlN(000-1), in which the guest changes", "Al in place of Si at the interfaces of TiSi2 (C54), in which the other material or the faces that meet changes"], "method": "Plane-wave PAW r²SCAN, at a cutoff of 510 eV, with no spin–orbit coupling, zero-point energy or entropy. The periodic cell has 153 sites and one guest for every 0.79 nm² of the interface, 9.5 Å from its images. Its size is fixed, and its second interface, whose atoms are held, is 15.0 Å away across the TiSi2. The learned potential PET-MAD proposed forms at the interface from 76 starts. r²SCAN relaxed 7 of those forms, mostly the likeliest to be lowest. The perfect crystal, in a cell of 96 sites, was searched likewise. Throughout, the perfect crystal included, the guest replaces one Si atom. It may prefer another sort of site, which isn't compared here. A guest beside a vacancy wasn't tried, and a large one may lie lower there. Nor was it tried on the sites of the AlN or inside that, where it may lie lower. Relaxations ran to 0.015 eV/Å, looser than the program's default, on 6 k-points with a Gaussian smearing of 0.25 eV. Each energy is a single point on 28 k-points, at a smearing of 0.15 eV, with a search for lower electronic states, extrapolated to no smearing. In those the program solves a few k-points and interpolates to the rest, which isn't its default, and the search's trials take a coarser mesh. The other cells' meshes are about as dense. The other methods are such single points on r²SCAN's lowest structures, scaled to their own volume of TiSi2: PBEsol (480 eV, lengths × 0.996) and RPBE (480 eV, lengths × 1.0114). Neighbours are an element's atoms up to 1.25 times as far as its nearest. A segregation energy is a form's energy less that of the guest's lowest form in the perfect crystal, so a negative one means that the interface binds it. Whether the guest would dissolve or precipitate isn't tested.", "known_errors": "In our tests on 6 cases at interfaces, twice the area moved the lowest segregation energy by 0.04 eV on average (8% of the mean size, and at most 0.11 eV), and the change in the work of separation by 0.07 eV on average (8% of the mean size, and at most 0.18 eV). Harder searches on other potentials found a form over 0.05 eV lower, in the bulk or at the interface, in none of 20 random cases, and on the faces in 4 of 20. None of those tests had a compound wire or SiO2. ", "lab_check": "Too few measurements could be compared to pass or fail our segregation energies at interfaces. Against the only one, a loosely measured enthalpy at Al's interface with Al₂O₃, r²SCAN bound the guest too weakly, by 57% of the measured size.", "clean_interface": {"method": "r²SCAN", "surface_cells_of_wire_and_partner": [4, 9], "angle_between_their_shortest_lattice_vectors_deg": 0.1, "wire_strain_percent": 0, "partner_principal_strains_percent": [2.5, 1.9], "wire_thickness_A": 15.0, "partner_thickness_A": 10.2, "wire_atoms_in_a_full_layer": 12, "wire_atoms_added_at_the_interface": -3, "wires_outer_layers": [{"atoms": 9, "spacing_from_the_partners_first_layer_A": 1.87}], "pairs_across_the_interface": {"Si-Al": {"shortest_A": 2.66, "within_2.78_A": {"pairs_per_nm2": 6.4, "mean_A": 2.73}}, "Si-N": {"shortest_A": 1.81, "within_2.18_A": {"pairs_per_nm2": 7.6, "mean_A": 1.86}}, "Ti-Al": {"shortest_A": 2.98, "within_3.37_A": {"pairs_per_nm2": 11.4, "mean_A": 3.1}}, "Ti-N": {"shortest_A": 2.06, "within_2.77_A": {"pairs_per_nm2": 3.8, "mean_A": 2.1}}}, "work_of_parting_one_layer_within_the_wire_J_m2": 2.98, "found_by": "learned potentials' searches over translations and the number of the wire's formula units, with the lowest forms relaxed in r²SCAN. The orientation and termination were chosen, and the interface was kept sharp.", "antisites": "Unlike atoms of the wire have changed places beside the clean interface, so some may lie on the other element's sites. Sites here are named by their atoms in the clean cell. So a guest or vacancy in such an atom's place is really on the other sublattice, and its binding includes that antisite's removal, while the other element in its place restores the crystal's order."}, "in_the_perfect_crystal": [{"form": "in place of Si", "r²SCAN": {"site_without_the_guest": {"neighbours": "5 Si at a mean 2.66 Å and 5 Ti at a mean 2.67 Å", "Voronoi_volume_A3": 13.9}, "guest_to_neighbours_A": {"Si": [2.55, 2.55, 2.71, 2.73, 2.74, 3.14, 3.14, 3.16, 3.17], "Ti": [2.6, 2.61, 2.79, 2.79, 2.81]}, "guest_Voronoi_volume_A3": 14.2, "largest_move_of_the_host_A": 0.07, "guest_Bader_charge_e": 0.98, "guest_Hirshfeld_moment_muB": 0.0}, "PBEsol": {"guest_Hirshfeld_moment_muB": 0.0}, "RPBE": {"guest_Hirshfeld_moment_muB": 0.0}}], "at_the_interface": [{"form": "in place of Si, 2.9 Å from the plane", "such_places_per_nm2": 1.27, "r²SCAN": {"site_without_the_guest": {"neighbours": "6 Si at a mean 2.73 Å and 4 Ti at a mean 2.79 Å", "Voronoi_volume_A3": 16.1}, "guest_off_that_site_A": 0.34, "guest_to_neighbours_A": {"Si": [2.57, 2.7, 2.7, 2.75, 2.81, 2.85, 2.97], "Ti": [2.76, 2.9, 2.97, 2.99]}, "guest_Voronoi_volume_A3": 16.6, "largest_move_of_the_host_A": 0.25, "guest_Bader_charge_e": 1.28, "guest_Hirshfeld_moment_muB": 0.0, "segregation_energy_eV": -0.88}, "PBEsol": {"guest_Hirshfeld_moment_muB": 0.0}, "RPBE": {"guest_Hirshfeld_moment_muB": 0.0}}, {"form": "in place of Si, 2.8 Å from the plane", "such_places_per_nm2": 1.27, "r²SCAN": {"site_without_the_guest": {"neighbours": "6 Si at a mean 2.73 Å and 4 Ti at a mean 2.80 Å", "Voronoi_volume_A3": 16.3}, "guest_to_neighbours_A": {"Si": [2.57, 2.68, 2.69, 2.77, 2.84, 2.85, 3.0], "Ti": [2.74, 2.9, 2.99, 3.01]}, "guest_Voronoi_volume_A3": 16.7, "largest_move_of_the_host_A": 0.16, "guest_Bader_charge_e": 1.27, "guest_Hirshfeld_moment_muB": 0.0, "segregation_energy_eV": -0.87}}, {"form": "in place of Si, 0.8 Å from the plane", "such_places_per_nm2": 1.27, "r²SCAN": {"site_without_the_guest": {"neighbours": "1 N at a mean 1.82 Å, 2 Ti at a mean 2.51 Å and 2 Si at a mean 2.67 Å", "Voronoi_volume_A3": 15.7}, "guest_off_that_site_A": 0.34, "guest_to_neighbours_A": {"N": [1.87], "Ti": [2.49, 2.86]}, "guest_Voronoi_volume_A3": 16.5, "largest_move_of_the_host_A": 0.32, "guest_Bader_charge_e": 1.13, "guest_Hirshfeld_moment_muB": 0.0, "segregation_energy_eV": -0.58}}, {"form": "in place of Si, 0.9 Å from the plane", "such_places_per_nm2": 1.27, "r²SCAN": {"site_without_the_guest": {"neighbours": "1 N at a mean 1.85 Å and 3 Si at a mean 2.64 Å", "Voronoi_volume_A3": 15.9}, "guest_to_neighbours_A": {"N": [1.91], "Si": [2.58, 2.59, 2.93]}, "guest_Voronoi_volume_A3": 17.1, "largest_move_of_the_host_A": 0.17, "guest_Bader_charge_e": 1.21, "guest_Hirshfeld_moment_muB": 0.0, "segregation_energy_eV": -0.55}}, {"form": "in place of Si, 1.0 Å from the plane (the roomiest site)", "such_places_per_nm2": 1.27, "r²SCAN": {"site_without_the_guest": {"neighbours": "1 N at a mean 1.90 Å, 2 Si at a mean 2.52 Å and 4 Ti at a mean 2.83 Å", "Voronoi_volume_A3": 16.5}, "guest_to_neighbours_A": {"N": [1.93], "Si": [2.42, 2.62]}, "guest_Voronoi_volume_A3": 17.7, "largest_move_of_the_host_A": 0.14, "guest_Bader_charge_e": 1.2, "guest_Hirshfeld_moment_muB": 0.08, "segregation_energy_eV": -0.48}}, {"form": "in place of Si, 1.0 Å from the plane", "such_places_per_nm2": 1.27, "r²SCAN": {"site_without_the_guest": {"neighbours": "1 N at a mean 1.90 Å, 2 Si at a mean 2.52 Å and 3 Ti at a mean 2.70 Å", "Voronoi_volume_A3": 16.4}, "guest_to_neighbours_A": {"N": [1.93], "Si": [2.44, 2.62]}, "guest_Voronoi_volume_A3": 17.5, "largest_move_of_the_host_A": 0.12, "guest_Bader_charge_e": 1.12, "guest_Hirshfeld_moment_muB": 0.07, "segregation_energy_eV": -0.46}}, {"form": "in place of Si, 3.1 Å from the plane (the tightest site)", "such_places_per_nm2": 1.27, "r²SCAN": {"site_without_the_guest": {"neighbours": "5 Si at a mean 2.70 Å and 6 Ti at a mean 2.65 Å", "Voronoi_volume_A3": 13.6}, "guest_to_neighbours_A": {"Si": [2.51, 2.61, 2.63, 2.8, 2.83, 3.09], "Ti": [2.6, 2.62, 2.74, 2.76, 2.76, 2.83]}, "guest_Voronoi_volume_A3": 14.0, "largest_move_of_the_host_A": 0.09, "guest_Bader_charge_e": 0.69, "guest_Hirshfeld_moment_muB": 0.0, "segregation_energy_eV": 0.2}}], "lowest_form": {"segregation_energy_eV": {"r²SCAN": -0.88, "PBEsol": -0.86, "RPBE": -0.81}, "agreement": "The methods agree on the sign. In r²SCAN, PBEsol and RPBE the interface binds the guest. They span 0.07 eV, or 8% of the largest."}, "structure": {"about": "The lowest form at the interface, relaxed in r²SCAN, in Å, from the guest outwards. The interface is normal to z.", "cell": [[9.515, 0.0, 0.0], [4.715, 8.265, 0.0], [1.303, 1.547, 25.13]], "atoms": "Al 0.00 0.00 0.00; Si 0.72 -1.67 1.81; Si 0.19 2.68 -0.29; Si 1.89 0.49 1.87; Si -1.09 0.55 -2.47; Ti -2.51 1.10 -0.35; Si 2.35 -1.45 -0.56; Si -2.29 -1.65 -0.33; Ti 2.54 1.37 -0.35; Ti 1.19 -0.85 -2.59; Si -1.65 1.64 1.85; Ti 0.07 -2.97 -0.33; Si 1.16 1.83 -2.51; Si -1.14 -2.25 -2.50; N 0.11 -1.64 3.56; N -1.51 1.16 3.59; Ti 3.39 -1.56 1.64; N 1.63 1.08 3.58; Si -3.57 -1.22 1.66; Al 0.05 0.19 4.14; Ti -1.09 3.26 -2.55; Si -0.61 3.92 1.78; Ti -3.51 -0.88 -2.52; Si 3.62 0.53 -2.54; Si -2.34 3.92 -0.56; Si 1.26 -3.61 -2.57; Si 2.40 4.07 -0.35; Si -3.53 1.89 -2.56; Si -4.84 -0.26 -0.44; Ti -1.12 -0.86 -4.67; N -3.06 -1.61 3.45; Si 1.29 0.55 -4.69; Al -1.51 -2.56 4.01; Si -1.17 1.84 -4.67; Ti 4.76 1.14 1.65; Al -3.12 0.20 4.13; Al 1.72 -2.57 4.18; N 0.03 3.88 3.53; Al 1.61 2.94 4.04; N 3.31 -1.68 3.75; Al 3.28 0.15 4.17; Si 3.65 3.51 1.65; Si 1.23 -2.26 -4.69; Al -1.57 3.00 4.19; Ti 3.59 3.28 -2.52; Ti -4.69 -2.91 -0.38; Si 4.90 2.62 -0.43; Si -3.46 -3.59 -2.53; Ti 1.24 3.26 -4.66; Si -3.47 0.51 -4.68; Ti 3.63 -0.85 -4.67; Si -1.08 -3.60 -4.66; N 0.05 0.20 6.03; N 3.17 3.87 3.45; Si 3.59 1.88 -4.67; N 4.82 1.12 3.71; Si -3.52 -2.26 -4.66; N -1.52 -2.55 5.95; Al -4.63 -2.55 4.13; Al 0.06 -1.64 6.58; N -3.10 0.19 6.03; N 1.66 -2.53 6.08; Si -5.91 -2.24 -2.56; N 1.62 2.96 5.97; Al -1.54 1.12 6.59; Al 1.65 1.12 6.57; N 3.23 0.20 6.07; N -1.53 2.96 6.07; Ti 0.06 1.17 -6.83; Al 4.78 2.94 4.14; Si 0.10 -1.54 -6.83; Si 2.40 -0.21 -6.81; Si -2.36 -0.20 -6.83; Ti 6.22 3.75 1.66; Al -3.08 -1.63 6.61; Al 3.26 -1.63 6.59; Si -2.29 2.53 -6.83; Al 0.06 3.89 6.58; Si 2.46 2.57 -6.80; Ti -2.31 -2.94 -6.80; Ti 2.46 -2.96 -6.79; N -4.64 -2.55 6.04; Si 0.04 -4.33 -6.80; Al 4.81 1.12 6.59; N 4.76 2.96 6.05; Al 3.20 3.89 6.56; Ti 5.99 3.25 -4.70; Si -5.83 -3.61 -4.67; N 6.35 3.88 3.75; Si -4.66 -1.54 -6.76; Ti 4.80 1.19 -6.80; N 0.05 -1.63 8.47; N -1.55 1.13 8.48; N 1.65 1.13 8.47; Al 0.05 0.21 8.99; Si 0.01 -0.22 -9.01; N -3.10 -1.61 8.53; N 3.26 -1.62 8.53; Si 0.10 2.57 -8.96; N 0.05 3.91 8.47; Si -4.71 -4.39 -6.76; Si -2.24 -1.56 -8.95; Ti 2.44 1.18 -8.96; Si 2.46 -1.57 -8.91; Ti -2.31 1.17 -9.06; Ti 0.08 -2.96 -8.96; Al 1.65 -2.54 9.03; Al -1.52 -2.54 9.08; Al -1.55 2.98 8.96; Al 1.63 2.98 8.99; Al -3.11 0.22 9.10; Al 3.23 0.22 9.09; N 4.82 1.13 8.52; N 3.20 3.91 8.46; Al 6.36 3.89 6.56; Si -4.71 -0.22 -8.91; Si -2.34 -4.34 -8.92; Ti -4.67 -2.96 -8.82; Si 4.86 2.57 -8.94; Al -4.68 -2.54 9.11; Al 4.79 2.98 9.02; N 0.04 0.22 10.85; Ti 1.31 -0.93 -11.08; N 6.37 3.90 8.46; N -1.57 3.00 10.83; N 1.64 -2.53 10.94; N 1.62 2.99 10.85; N -1.53 -2.53 10.98; Si 1.30 1.90 -11.16; Si -1.19 -2.38 -11.16; N -3.12 0.25 11.05; Si -1.17 0.51 -11.45; N 3.21 0.24 11.06; Ti -1.16 3.28 -11.03; Al 0.07 -1.58 11.51; Ti -3.54 -0.92 -11.03; Al -1.45 1.21 11.48; Si 3.63 0.34 -11.05; Al 1.55 1.20 11.50; Si 1.42 -3.57 -11.05; Si -3.70 1.88 -11.15; Ti 3.60 3.24 -11.02; Al 0.04 3.79 11.48; Si -3.59 -3.60 -11.02; Al 3.20 -1.62 11.61; Al -3.09 -1.61 11.64; Si -7.07 -4.36 -8.91; N -4.70 -2.54 11.07; N 4.79 3.00 10.92; Al 3.19 3.87 11.50; Si -5.81 -2.31 -10.91; Al 4.81 1.21 11.59; Al 6.41 3.89 11.46"}, "run_times": ["relaxations with the learned potential PET-MAD, which propose the guest's sites, 2 runs (96 to 153 atoms): 78 to 408 s each on 16 vCPUs (AMD EPYC, Intel Xeon).", "r²SCAN relaxation, 12 runs (96 to 153 atoms): 68 to 441 s each on 8 vCPUs (AMD EPYC, AMD EPYC 9755, Intel Xeon).", "r²SCAN single point, with a search for lower electronic states, in the DFT code, 2 runs (96 atoms): 318 to 592 s each on 8 vCPUs (AMD EPYC).", "PBEsol stresses of the perfect crystal, for its lattice, in the DFT code (6 atoms): 76 s on 16 vCPUs (AMD EPYC).", "PBEsol single point, with a search for lower electronic states, in the DFT code, 2 runs (96 atoms): 182 to 251 s each on 8 vCPUs (AMD EPYC).", "RPBE stresses of the perfect crystal, for its lattice, in the DFT code (6 atoms): 59 s on 16 vCPUs (AMD EPYC).", "RPBE single point, with a search for lower electronic states, in the DFT code, 2 runs (96 atoms): 148 to 247 s each on 8 vCPUs (AMD EPYC, AMD EPYC 9755).", "r²SCAN single point, with a search for lower electronic states, in the DFT code (153 atoms): 48 s on one H100.", "r²SCAN single point, with a search for lower electronic states, in the DFT code, 7 runs (153 atoms): 777 to 1,710 s each on 16 vCPUs (AMD EPYC, AMD EPYC 9755, Intel Xeon, Intel Xeon 6975P-C).", "PBEsol single point, with a search for lower electronic states, in the DFT code, 2 runs (153 atoms): 25 to 33 s each on one H100.", "RPBE single point, with a search for lower electronic states, in the DFT code, 2 runs (153 atoms): 23 to 29 s each on one H100."]}